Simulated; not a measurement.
{"formula": "K3Mn2PaSe6", "space_group": "C2/m", "property": "magnetic ground state among collinear orders", "method": {"name": "r²SCAN+rVV10", "program": "dft", "known_error": "On insulators without a U in our tests, it told rightly whether a magnet has a net moment or is an antiferromagnet in 124 of 135, missed measured ordered moments by 0.4 μB on average, and gave an order to 9 of 22 that really have none. Its competing phases and elements may have used any of our builds. Put on one zero, their energies agreed within 0.13 meV per atom in nine of ten, but about one magnetic run in fifty ended in another state."}, "notes": ["The moments are spins alone, and a site's is that within a sphere whose radius is about 0.4 of its atom's shortest bond.", "The values with spin–orbit coupling rest on a further run, with no atom moved and the spins started along c. All the others leave it out.", "Few compounds of Pa have been made, so a missing competing phase is likelier than usual.", "Without a U, the gap in r²SCAN+rVV10 of a compound with moments on an open d shell can be several times too narrow.", "With spin–orbit coupling a gap in r²SCAN+rVV10 is usually too narrow, so it needn't be nearer the real one than the gap without."], "caution": "Some of these results are doubtful; see the notes after them.", "values": {"magnetic_order": "antiferromagnetic", "kind_of_order_is_decided_in_this_method": true, "net_moment_μB_per_formula_unit": 0.0, "site_moments_μB": {"Mn": [4.44, -4.44]}, "with_spin_orbit": {"sizes_of_spin_moments_μB": {"Mn": 4.44}}, "without_it_on_the_same_k_points": {"sizes_of_spin_moments_μB": {"Mn": 4.44}}, "list_of_orders": [{"order": "the ground state's order (spins opposed in all of the Mn–Mn pairs at 4.02 Å and none at 7.91 Å)", "energy_meV_per_magnetic_atom": -15.6}, {"order": "spins opposed in all of the Mn–Mn pairs at 4.02 Å and all at 7.91 Å", "energy_meV_per_magnetic_atom": -15.6}, {"order": "spins opposed in 1/3 of the Mn–Mn pairs at 4.02 Å and none at 7.91 Å", "energy_meV_per_magnetic_atom": -11.1}, {"order": "spins opposed in 1/3 of the Mn–Mn pairs at 4.02 Å and all at 7.91 Å", "energy_meV_per_magnetic_atom": -11.1}, {"order": "parallel spins", "energy_meV_per_magnetic_atom": 0}]}, "structure": {"cell": {"a": 6.965, "b": 12.067, "c": 7.907, "beta": 107.05}, "sites": [["K", "2a", 0, 0, 0], ["K", "4g", 0, 0.3322, 0], ["Mn", "4h", 0, 0.1665, 0.5], ["Pa", "2d", 0, 0.5, 0.5], ["Se", "4i", 0.2305, 0, 0.7001], ["Se", "8j", 0.2348, 0.3318, 0.6997]], "relaxed_in": "r²SCAN+rVV10", "starting_structure": "a calculated one from the Alexandria database"}, "ground_state": {"method": "r²SCAN+rVV10", "program": "dft", "energy_above_hull_meV_per_atom": 10}, "notes_on_the_results": {"notes": ["By their coarse meshes of k-points, the list's energies can be several meV off.", "Spins are opposed in all of the Mn–Mn pairs at 4.02 Å. The spins form alternating (010) layers, 2.0 to 4.0 Å apart.", "This is the lowest state found from 12 collinear starts. The list's distances and energies, per Mn, are from rougher runs with fewer k-points, on the structure relaxed from parallel spins. With the full k-points, and relaxed only where that promised a gain, this state lies 15.5 meV per Mn below parallel spins. Relaxing this order promised next to no gain, so its structure is the one to which the parallel start relaxed. The list leaves out further states, from −6.2 up."]}}